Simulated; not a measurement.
{"formula": "Al2SiO5", "space_group": "Pnma", "property": "effective masses", "method": {"name": "r²SCAN without spin–orbit coupling or phonons, as the bare bands' conductivity masses, averaged over each edge's carriers at 300 K", "program": "The DFT code and BoltzTraP2 26.3.1"}, "notes": ["A carrier's mass is the harmonic mean over directions.", "The distance to the next band is the least at one k-point, among the states within 0.1 eV of the edge.", "Coordinates of k are in the reciprocal axes of the conventional cell.", "The remaining notes are on the crystal's structure and ground state.", "The gap in r²SCAN is typically 20 to 30% too narrow, by our tests."], "caution": "Some of these results are doubtful; see the notes after them.", "values": {"electron_mass_mₑ": 0.43, "electron_masses_by_direction_mₑ": {"along b": 0.41, "along a": 0.44, "along c": 0.45}, "electron_density_of_states_mass_mₑ": 0.43, "effective_density_of_conduction_states_at_300_K_per_cm3": 7.1e+18, "conduction_bottom_at": "Γ", "distance_to_the_next_conduction_band_eV": 2.35, "hole_mass_mₑ": 3.5, "hole_masses_by_direction_mₑ": {"along c": 2.5, "along a": 4.0, "along b": 4.8}, "hole_density_of_states_mass_mₑ": 7.5, "effective_density_of_valence_states_at_300_K_per_cm3": 5.2e+20, "valence_top_at": "near k = (0, 0.21, 0.31)", "distance_to_the_next_valence_band_eV": 0.0}, "structure": {"cell": {"a": 7.68, "b": 5.766, "c": 7.5}, "sites": [["Al", "4a", 0, 0, 0], ["Al", "4c", 0.1548, 0.25, 0.3574], ["Si", "4c", 0.3403, 0.25, 0.8464], ["O", "4c", 0.0018, 0.25, 0.5231], ["O", "4c", 0.0665, 0.25, 0.143], ["O", "4c", 0.4091, 0.25, 0.6399], ["O", "8d", 0.2227, 0.0142, 0.8743]], "relaxed_in": "r²SCAN", "starting_structure": "a measured one from the Crystallography Open Database"}, "ground_state": {"method": "r²SCAN", "program": "dft", "energy_above_hull_meV_per_atom": 0, "magnetic_order": "none"}, "notes_on_the_results": {"on_the_method": {"known_error": "We have no test on bands as narrow as its holes', whose masses depend strongly on the functional, and whose real carriers often hop as small polarons, while in our tests the electrons' masses of 12 semiconductors were 8% off HSE06's."}}, "run_times": {"this_property": ["r²SCAN single point with band energies, 6 runs (32 atoms, 36 k-points): from 9 s (bands at 39 k-points) to 52 s (bands at 320 k-points) on 16 vCPUs, summing to 3.3 min.", "r²SCAN single point with band energies (32 atoms, 36 k-points, bands at 1 k-point): 17 s on 4 vCPUs (AMD EPYC).", "BoltzTraP2, band interpolation and Boltzmann transport (32 atoms, 8 bands, 657 irreducible k-points): 16 s on 4 vCPUs (AMD EPYC).", "Together these used 56 vCPU-minutes."]}}